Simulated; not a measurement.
{"formula": "Ru0.25Ag0.75", "space_group": "P6_3/mmc", "property": "random alloy", "of": {"alloy": "Ru1-xAgx", "x": 0.75}, "method": {"name": "r²SCAN on a special quasirandom cell of 60 atoms, at 0 K and without the entropy of mixing", "program": "The DFT code, and icet 4.0 for the arrangement", "known_error": "In our tests on six alloys of two metals, the mixing energy missed the measured or fitted one by 17 meV per atom on average, and by 48 in Cu–Au."}, "notes": ["Neither end member was found to have moments, and the cell was calculated without spin.", "The distances are means over each shared site's 12 nearest atoms.", "The formation energy is relative to fcc Ag and hcp Ru.", "Our list of phases has no other structure of this formula, so none was compared."], "values": {"mixing_energy_meV_per_atom": 348.6, "interaction_parameter_eV_per_shared_site": 1.859, "formation_energy_eV_per_atom": 0.352, "density_g_per_cm3": 10.7, "volume_Å3_per_atom": 16.48, "volume_above_vegards_law_percent": 1.2, "mean_nearest_neighbour_distances_Å": {"Ru–Ru": 2.6, "Ru–Ag": 2.92, "Ag–Ag": 2.86}}, "structure": {"cell": {"a": 2.853, "c": 4.681}, "sites": [[{"Ru": 0.25, "Ag": 0.75}, "2c", "1/3", "2/3", 0.25]], "relaxed_in": "r²SCAN", "starting_structure": "one between the relaxed Ru and Ag, both begun in the structure of Ru, which is a measured one from the Crystallography Open Database"}, "ground_state": {"method": "r²SCAN", "program": "dft", "energy_above_hull_meV_per_atom": 352}, "notes_on_the_results": {"notes": ["Among measured and predicted phases the hull is of Ag in its lowest form and Ru in its lowest form, and lies 3 meV per atom below the end members in this structure, from which the mixing energy is taken.", "The mixing energy takes the end members on their usual meshes, and would be 349.0 meV per atom with them on the cell's own k-points. In our tests on small cells of metals, the k-points left errors of up to 4 meV per atom in the mixing energy.", "The structure is the supercell's average, in Ru's symmetry, and the atoms lie up to 0.46 Å from its sites. A learned potential took the relaxation's first steps, and DFT finished it."]}, "run_times": {"this_property": ["r²SCAN single point, 9 runs (2 atoms): from 2 s (320 k-points, spin-polarised) to 41 s (3,000 k-points) on 4 vCPUs, summing to 1.7 min.", "r²SCAN single point (60 atoms, 100 k-points): 19 min on 16 vCPUs (AMD EPYC).", "r²SCAN relaxation, 6 runs (2 atoms): from 4 s (1,176 k-points, 3 steps) to 45 s (7,406 k-points, 8 steps) on 4 vCPUs, summing to 2.0 min.", "r²SCAN relaxation (60 atoms, 48 k-points, 3 steps): 21 min on 16 vCPUs (AMD EPYC).", "r²SCAN single point with band energies, 2 runs (2 atoms): 5 s (1,568 k-points, bands at 468 k-points) and 9 s (2,025 k-points, bands at 549 k-points) on 4 vCPUs (AMD EPYC).", "The learned potential PET-MAD, first guess at the structure, which DFT may not use (2 atoms): 17 s on 4 vCPUs (Intel Xeon).", "The learned potential PET-MAD, relaxations of the shaken end members, with the choice of their supercell (60 atoms): 21 s on 4 vCPUs (Intel Xeon).", "icet and the learned potential PET-MAD, search for a special quasirandom structure, and its relaxation to start DFT from (60 atoms): 37 s on 4 vCPUs (Intel Xeon).", "r²SCAN relaxation, unconverged (60 atoms, 48 k-points, 6 steps): 35 min on 16 vCPUs (AMD EPYC).", "Together these used 20 vCPU-hours.", "Its runs, timed or not, include those on its pure end members."]}}